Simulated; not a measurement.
{"formula": "MoS2", "space_group": "P6_3/mmc", "property": "point defect", "of": {"defect": "Br on S's site"}, "method": {"name": "r²SCAN+rVV10 supercell at one k-point, searched from several starting structures in PBEsol, corrected for its size, and set against HSE06's band edges, with the energies of the states that are stable or nearly so from a larger supercell of 114 atoms", "program": "VASP 6.6.1, with our DFT code for the band edges and the permittivity, and pydefect 0.10.1 for the correction", "known_error": "Twenty donors' levels were 0.15 eV from measured ones on average, but the seven deeper than 0.1 eV were 0.4 off and the worst 1.4; formation energies were 0.5 eV off for Schottky and Frenkel pairs, nearly all in halides, and a like calculation of neutral oxygen vacancies was 0.8 eV off; those tests had no larger supercell."}, "notes": ["Charges from +1 to −1 were calculated, in a supercell of 54 atoms whose images lie 9.5 Å apart. There, at one mean-value k-point, away from Γ, VASP relaxed nine defect structures with PBEsol, and then, with r²SCAN+rVV10, the best at each charge that the defect held. A relaxation stops, often at its first step in the second functional, once it is predicted to gain under 4 meV more in the first or 8 meV in the second, and that gain is counted. One that runs out of steps may have up to 50 meV left. The size correction (after Kumagai and Oba) uses a static permittivity of 5.8 to 14.8 by axis.", "Br₂ is taken as no richer than at 1000 K and 1 bar, and all else is at 0 K."], "caution": "The crystal's structure or ground state is in some doubt; see the notes after the results.", "structure": {"cell": {"a": 3.173, "c": 12.435}, "sites": [["Mo", "2c", "1/3", "2/3", 0.25], ["S", "4f", "1/3", "2/3", 0.6249]], "relaxed_in": "r²SCAN+rVV10", "starting_structure": "a measured one from the Crystallography Open Database"}, "values": {"host_band_gap_eV": 1.47, "stable_charges": [1, 0, -1], "transition_levels": [{"charges": "+1/0", "above_valence_band_eV": 0.99, "below_conduction_band_eV": 0.48}, {"charges": "0/-1", "above_valence_band_eV": 1.39, "below_conduction_band_eV": 0.09}], "formation_energy_with_fermi_level_at_valence_band_top_eV": {"+1": 0.6, "0": 1.59, "-1": 2.98}, "formation_energy_with_fermi_level_in_mid_gap_eV": 1.33, "growth_for_these_energies": {"favours_the_defect": "most", "chemical_potentials_from_elements_at_0_K_eV": {"Br": -1.28, "S": -1.47}, "in_equilibrium_with": ["solid MoSBr from the Materials Project"]}, "unpaired_electrons": {"+1": 0, "0": 1, "-1": 2}, "capture_of_a_carrier": {"charge_before": 0, "captures": "hole", "zero_phonon_line_eV": 0.99, "relaxation_energy_eV": 0.12, "mean_phonon_energy_meV": 27, "huang_rhys_factor": 4.5, "classical_barrier_to_nonradiative_capture_eV": 1.57, "emission_peak_if_radiative_eV": 0.87, "emission_width_at_300_K_eV": 0.19}}, "ground_state": {"method": "r²SCAN+rVV10", "program": "our DFT code", "energy_above_hull_meV_per_atom": 0, "magnetic_order": "none"}, "notes_on_the_results": {"notes": ["Aligned by the mean electrostatic potential, HSE06's valence-band top lies 0.28 eV below r²SCAN+rVV10's, and its conduction-band bottom 0.18 eV above r²SCAN+rVV10's, whose gap is 1.02 eV with the supercell's settings. Unless it is said below, a deep level stays put while those edges move, so its depth changes by that edge's shift.", "With r²SCAN+rVV10, VASP also relaxed the states that are stable or nearly so in a larger supercell, of 114 atoms whose images lie 13.8 Å apart, and corrected them likewise. That changed their energies by −0.05 eV at +1, −0.02 eV at 0, +0.02 eV at 0 with the electron trapped, +0.01 eV at 0 with the electron trapped in another way and −0.05 eV at −1. The results include those changes, while the structures, the relaxation that follows a capture and any other state's energy are the first cell's. Counting from the valence-band top, the first cell alone gave (+1/0) at 0.96 eV; (0/−1) at 1.41 eV.", "At a charge of +1, it has 3 Mo at 2.57 Å, where S had 3 Mo at 2.40 Å. At a charge of 0, with one unpaired electron and 53% of the atoms' spin on one Mo, it has 3 Mo at 2.59 to 2.76 Å and 2 S at 3.15 Å, where S had 3 Mo at 2.40 Å and 2 S at 3.17 Å, and lies 0.3 Å off the site. At a charge of −1, with two unpaired electrons and 74% of the atoms' spin on three Mo, it has 3 Mo at 2.64 to 2.73 Å and 3 S at 3.19 Å, where S had 3 Mo at 2.40 Å and 3 S at 3.17 Å, and lies 0.3 Å off the site.", "At a charge of 0 the defect can capture a hole from the valence-band top, which frees 0.99 eV. The atoms then move, by 1.5 amu^½ Å in mass-weighted distance, and give 0.12 eV to phonons, so the emission peaks at 0.87 eV. By the forces that set off that motion, the phonons' mean energy is 27 meV, and so the Huang–Rhys factor is 4.5. That makes the band 0.13 eV wide at half its height in the cold, and 0.19 eV at 300 K. The two states' parabolas cross 1.6 eV up, which is the classical barrier to capture without light. Any error in HSE06's gap passes into these energies. Stiff modes rule the phonons' mean energy, so the Huang–Rhys factor is a lower bound. In our tests in GaN, this method's emission peaks were 0.15 to 0.9 eV too low.", "The level (0/−1) lies inside r²SCAN's own conduction band, and would leave the gap if it moved with that edge to HSE06's. The level (0/−1) lies so near the conduction-band bottom that the charge −1 may not be stable. Each charge's spin was chosen at a k-point that splits degenerate levels, and in PBEsol unless another came close there, so a higher one may be the true one. Only the nearest neighbours are listed, so longer bonds may be left out.", "The functionals r²SCAN+rVV10, HSE06 and DD-RSH-CAM agree that this defect can turn positive (a donor level), but not on whether it can also turn negative (an acceptor level): in r²SCAN+rVV10 and DD-RSH-CAM it is stable at a charge of +1, 0 and −1; in HSE06 at +1 and 0. A level counts here however deep it is, and needn't dope the crystal. Of the levels that can be compared, (+1/0) differs most: r²SCAN+rVV10, HSE06 and DD-RSH-CAM put it 67%, 63% and 60% of the way up their gaps, and differ by 7% of the gap. These results aren't independent: each hybrid starts from r²SCAN+rVV10's structures and spins and tries no other charge, and r²SCAN+rVV10 takes HSE06's band edges.", "The remaining notes are on the crystal's structure and ground state.", "At its size, the gap in r²SCAN+rVV10 is typically 20 to 40% too narrow, by our tests, and can be under half the real one."]}, "run_times": {"this_property": ["Our DFT code, r²SCAN single point, 2 runs (6 atoms): 4 s (98 k-points) and 9 s (432 k-points) on 4 vCPUs (Intel Xeon).", "Our DFT code, r²SCAN single point with band energies, 4 runs (6 atoms): from 7 s (98 k-points, bands at 8 k-points) to 11 s (98 k-points, bands at 79 k-points) on 4 vCPUs (Intel Xeon), summing to 34 s.", "Our DFT code, HSE06 single point with band energies (6 atoms, 243 k-points, bands at 4 k-points): 47 s on 16 vCPUs (Intel Xeon).", "Our DFT code, r²SCAN DFPT Γ-point phonons, permittivity and Born charges with their ground state (6 atoms, 243 k-points, further k-points of its own for the field's response): 12 s on 16 vCPUs (Intel Xeon).", "pydefect, finite-size charge corrections, 21 runs: 2 to 4 s each on 4 vCPUs (AMD EPYC), summing to 58 s.", "Its runs, timed or not, include those on the perfect crystal, and any on an element, but not those behind its hull of competing phases."]}}